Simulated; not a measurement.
{"formula": "KBaMnO4", "space_group": "Pnma", "property": "relaxed structure and formation energy", "method": {"name": "r²SCAN+U (U = 1.7 eV on Mn)", "program": "dft", "known_error": "On oxides and halides with a U in our tests, it missed measured formation enthalpies by 0.03 eV per atom and volumes by 1% on average. Its competing phases and elements may have used any of our builds. Put on one zero, their energies agreed within 0.13 meV per atom in nine of ten, but about one magnetic run in fifty ended in another state."}, "notes": ["A learned potential took the relaxation's first steps, and DFT finished it. No distortion of lower symmetry was looked for, except any that an order of spins or orbitals brings, so the crystal may be unstable against one.", "The hull is built from a list of measured and predicted phases of these elements, in the same method. Most of those were relaxed by a learned potential and then loosely by DFT, which in a few left the potential's cell as it was.", "The energies of the metals with a U, and of O₂, F₂ and Cl₂, each have a shift that is fitted to measured formation enthalpies.", "A label such as O1 counts that element's sites, in the structure's order.", "The formation energy is relative to bcc K, bcc Ba, Mn's fitted energy and O₂'s fitted energy.", "Our list of phases has no other structure of this formula, so none was compared.", "In our tests on oxides, the gap in r²SCAN with a U missed measured ones by 0.5 eV on average, and was about as often too wide as too narrow.", "r²SCAN+U can choose the wrong magnetic order, or give one to a crystal that really has none."], "caution": "Some of these results are doubtful; see the notes after them.", "structure": {"cell": {"a": 7.779, "b": 5.802, "c": 10.285}, "sites": [["K", "4c", 0.1584, 0.25, 0.0807], ["Ba", "4c", 0.4906, 0.25, 0.8072], ["Mn", "4c", 0.2327, 0.25, 0.4184], ["O", "4c", 0.0156, 0.25, 0.4189], ["O", "4c", 0.3047, 0.25, 0.5743], ["O", "8d", 0.197, 0.51, 0.8428]], "relaxed_in": "r²SCAN+U (U = 1.7 eV on Mn)", "before_relaxation": {"source": "a calculated one from the Materials Project", "space_group": "Pnma", "cell": {"a": 7.912, "b": 5.914, "c": 10.444}, "sites": [["K", "4c", 0.1601, 0.25, 0.0814], ["Ba", "4c", 0.4922, 0.25, 0.8078], ["Mn", "4c", 0.2323, 0.25, 0.4181], ["O", "4c", 0.0155, 0.25, 0.4207], ["O", "4c", 0.3042, 0.25, 0.5742], ["O", "8d", 0.1991, 0.51, 0.8417]]}}, "values": {"formation_energy_eV_per_atom": -2.239, "energy_above_hull_meV_per_atom": 0, "band_gap_eV": 2.1, "gap_is_direct": false, "least_direct_gap_eV": 2.19, "density_g_per_cm3": 4.23, "volume_Å3_per_atom": 16.58, "magnetic_order": "ferromagnetic", "kind_of_order_is_decided_in_this_method": false, "net_moment_μB_per_formula_unit": 2.0, "dimensions_of_bonding": 3, "is_polar": false, "nearest_neighbours_Å": {"Mn–O": 1.69, "Ba–O": 2.69, "K–O": 2.78}, "neighbours": {"K": "10 O at 2.78 to 3.24 Å [1 more O at 3.65 Å]", "Ba": "9 O at 2.69 to 3.12 Å", "Mn": "4 O (3 at 1.69 and 1 at 1.70 Å) [MnO₄ tetrahedron]", "O1": "1 Mn at 1.69 Å, 1 K at 2.78 Å and 3 Ba (1 at 2.82 and 2 at 3.12 Å)", "O2": "1 Mn at 1.70 Å, 2 Ba at 2.73 and 2.80 Å and 3 K (2 at 2.92 and 1 at 3.18 Å)", "O3": "1 Mn at 1.69 Å, 2 Ba at 2.69 and 2.76 Å and 3 K (1 at 2.89, 1 at 3.19 and 1 at 3.24 Å)"}, "shortest_distances_of_other_pairs_Å": {"K–Mn": 3.31, "Ba–Mn": 3.39, "K–Ba": 3.82}, "lowest_mixture_of_other_formulas": [{"formula": "Ba6Mn5O16", "space_group": "Cmce", "share_of_atoms": 0.551, "formation_energy_eV_per_atom": -2.586, "structure_is_from": "the Materials Project"}, {"formula": "K3MnO4", "space_group": "Pnma", "share_of_atoms": 0.327, "formation_energy_eV_per_atom": -1.818, "structure_is_by_analogy": true}, {"formula": "BaO2", "space_group": "I4/mmm", "share_of_atoms": 0.061, "formation_energy_eV_per_atom": -2.186, "structure_is_from": "the Materials Project"}, {"formula": "KO2", "space_group": "Immm", "share_of_atoms": 0.061, "formation_energy_eV_per_atom": -1.043, "structure_is_by_analogy": true}], "energy_above_that_mixture_meV_per_atom": -23}, "notes_on_the_results": {"notes": ["The lowest orders that were compared lie within 1 meV per magnetic atom of each other, so in this method the crystal would order only below about 10 K, if at all, unless other pairs of spins couple more strongly.", "Through its 9 O, Ba shares faces with 2 Ba, edges with 2 Ba and 3 Mn, and corners with 2 Ba and 3 Mn. Through its 4 O, Mn shares edges with 3 Ba, and corners with 3 Ba. That count leaves out K.", "The relaxed crystal is itself among the listed phases, one from the Materials Project, and the Materials Project or the COD lists a sample in its space group.", "The magnetic order is undecided, since the lowest states are too close to rank with confidence.", "The gap depends on the order: in r²SCAN+U and on the same k-points, another state, with opposed spins and no net moment, has a gap that is 0.11 eV wider.", "Occupations of the d shells' natural orbitals, out of 1 for each spin, with U = 1.7 eV on Mn: Mn, majority 0.99 × 2, 0.49, 0.48 × 2 and minority 0.39 × 3, 0.27, 0.26.", "The electrons with a U may settle in several states, and this is the lowest that a search found in this cell.", "The band gap is indirect, from Γ to the zone-boundary point k = (0, 0.5, 0.5). Both edges of the gap belong to the majority spin. The least direct gap within one spin lies at Γ. Here k is in the reciprocal axes of the conventional cell."]}, "run_times": {"relaxation_and_ground_state": ["The learned potential PET-OMat, first guess at the structure, which DFT may not use (28 atoms): 11 s on 4 vCPUs (AMD EPYC).", "r²SCAN+U single point, 9 runs (28 atoms): from 18 s (24 k-points, light settings) to 47 s (24 k-points, spin-polarised, light settings) on 4 vCPUs (AMD EPYC), summing to 4.8 min.", "r²SCAN+U single point, 13 runs (spin-polarised): from 14 s (28 atoms, 32 k-points, light settings) to 63 s (28 atoms, 96 k-points) on 16 vCPUs (AMD EPYC), summing to 6.0 min.", "r²SCAN+U search for the lowest filling of the orbitals, 2 runs (28 atoms, 8 k-points, spin-polarised, light settings): 31 s to 2.0 min each on 4 vCPUs (AMD EPYC).", "r²SCAN+U relaxation (28 atoms, 24 k-points, spin-polarised, 6 steps): 30 s on 16 vCPUs (AMD EPYC).", "r²SCAN+U single point with band energies, 3 runs (28 atoms, 96 k-points, spin-polarised): from 30 s (bands at 7 k-points) to 50 s (bands at 57 k-points) on 16 vCPUs (AMD EPYC), summing to 2.1 min.", "Together these used 2.8 vCPU-hours."]}}